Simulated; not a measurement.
{"formula": "Rb3YCl6", "space_group": "C2/c", "property": "band gap", "method": {"name": "HSE06, without phonons or spin–orbit coupling, but for the values that name the coupling", "program": "dft"}, "caution": "The crystal's structure or ground state is in some doubt; see the notes after the results.", "structure": {"cell": {"a": 25.688, "b": 7.802, "c": 12.539, "beta": 99.15}, "sites": [["Rb", "8f", 0.0494, 0.2198, 0.9264], ["Rb", "8f", 0.1554, 0.1833, 0.6451], ["Rb", "8f", 0.1608, 0.3204, 0.2991], ["Y", "4c", 0.25, 0.25, 0], ["Y", "4e", 0, 0.2969, 0.25], ["Cl", "8f", 0.0567, 0.271, 0.4409], ["Cl", "8f", 0.0607, 0.0616, 0.1802], ["Cl", "8f", 0.0608, 0.4503, 0.7031], ["Cl", "8f", 0.1724, 0.0412, 0.9199], ["Cl", "8f", 0.1737, 0.4583, 0.0324], ["Cl", "8f", 0.2497, 0.112, 0.1927]], "relaxed_in": "r²SCAN+rVV10", "starting_structure": "a calculated one from the Materials Project"}, "values": {"band_gap_eV": 6.41, "gap_type": "direct", "valence_top_at": "Γ", "conduction_bottom_at": "Γ", "least_direct_gap_eV": 6.41, "band_gap_with_spin_orbit_eV": 6.4}, "ground_state": {"method": "r²SCAN+rVV10", "program": "dft", "energy_above_hull_meV_per_atom": 0, "band_gap_eV": 5.5, "magnetic_order": "none"}, "notes_on_the_results": {"notes": ["The gap with spin–orbit coupling is HSE06's, less the 0.01 eV that the coupling takes from the gap in r²SCAN on this structure.", "The remaining notes are on the crystal's structure and ground state.", "Learned potentials relaxed some other structures of this formula and put them higher, and DFT didn't calculate them, so one may still be lower."], "on_the_method": {"known_error": "In our tests on 19 halides to which it gave over 6 eV, HSE06 was 2 eV narrower than the measured gap on average."}}, "run_times": {"this_property": ["HSE06 single point with band energies (40 atoms, 6 k-points, bands at 4 k-points): 38 s on 32 vCPUs (AMD EPYC).", "r²SCAN single point (40 atoms, 9 k-points): 27 s on 4 vCPUs (AMD EPYC).", "r²SCAN single point (40 atoms, 36 k-points): 18 s on 16 vCPUs (AMD EPYC).", "r²SCAN single point with band energies, 2 runs (40 atoms, 9 k-points): 13 s (bands at 5 k-points) and 22 s (bands at 19 k-points) on 16 vCPUs (AMD EPYC).", "r²SCAN+SOC single point with band energies (40 atoms, 9 k-points, with a search for the band edges over many further k-points): 39 s on 16 vCPUs (AMD EPYC).", "Together these used 47 vCPU-minutes.", "Of these, the runs added for a study of the band edges with spin–orbit coupling (methods run: r²SCAN, r²SCAN+SOC) used 26 vCPU-minutes.", "A calculation may also rest on runs that weren't added for it."]}}